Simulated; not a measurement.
{"formula": "Pd3SnO6", "space_group": "Cmmm", "property": "altermagnetism and spin splitting", "method": {"name": "r²SCAN", "program": "dft", "known_error": "Its classing of a given order agreed with a second analysis for all 137 antiferromagnets in our tests, so it is as sure as the calculated order and structure."}, "notes": ["These values belong to the calculated collinear order, which may well not be the real one, and another order would have others.", "The values leave out spin–orbit coupling.", "The remaining notes are on the crystal's structure and ground state.", "Without a U, r²SCAN can turn an insulating oxide or halide with moments into a metal.", "r²SCAN can give a metal moments that are too large, or that the real one lacks, and can choose the wrong order."], "values": {"is_altermagnet": false, "largest_spin_moment_within_a_sphere_μB": 0.56, "best_other_order_less_best_altermagnet_meV_per_magnetic_atom": -18}, "structure": {"cell": {"a": 6.995, "b": 10.01, "c": 3.34}, "sites": [["Pd", "2a", 0, 0, 0], ["Pd", "4f", 0.25, 0.25, 0.5], ["Sn", "2b", 0.5, 0, 0], ["O", "4j", 0, 0.3648, 0.5], ["O", "8p", 0.2162, 0.1258, 0]], "relaxed_in": "r²SCAN", "starting_structure": "a calculated one from the Alexandria database"}, "ground_state": {"method": "r²SCAN", "program": "dft", "energy_above_hull_meV_per_atom": 114, "magnetic_order": "antiferromagnetic"}, "notes_on_the_results": {"notes": ["In the calculated order, spins are parallel out to 4.84 Å, and opposed in all of the Pd2–Pd2 pairs at 5.01 Å and in all at 6.02 Å. An element's sites are numbered as they come in the structure. The real crystal's pattern can be another.", "It isn't an altermagnet, since a translation takes one spin's atoms to the other's, which makes the two spins' bands the same at every k-point. Of the orders that were searched, the best altermagnet lies 18 meV per magnetic atom higher. That compares the best order of each sort on the structure and k-points of the search's rougher runs, and so leaves out what each gains by relaxing."]}}